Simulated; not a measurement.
{"formula": "C14H4N2O8Zn2", "space_group": "P4_2/mnm", "property": "relaxed structure and formation energy", "method": {"name": "r²SCAN+rVV10", "program": "dft", "known_error": "On molecular and organic crystals with hydrogen in our tests, none with a Hubbard U, it put 14 formation energies 0.1 eV per atom below their measured enthalpies, and made volumes 5% too small, on average. Its competing phases and elements may have used any of our builds. Put on one zero, their energies agreed within 0.13 meV per atom in nine of ten, but about one magnetic run in fifty ended in another state."}, "notes": ["The hull is built from a list of measured and predicted phases of these elements, in the same method. Most of those were relaxed by a learned potential and then loosely by DFT, which in a few left the potential's cell as it was.", "An organic compound can lie far above the hull and still keep, since its bonds change only over high barriers.", "The groups are judged by their atoms' distances, and leave out bonds to metals.", "A label such as C1 counts that element's sites, in the structure's order.", "The formation energy is relative to hcp Zn, graphite, O₂ molecules, N₂ molecules and H₂ molecules.", "Our list of phases has no other structure of this formula, so none was compared.", "The gap in r²SCAN+rVV10 is typically 20 to 30% too narrow, by our tests."], "values": {"formation_energy_eV_per_atom": -0.569, "energy_above_hull_meV_per_atom": 201, "cohesive_energy_eV_per_atom": 5.67, "band_gap_eV": 2.75, "gap_is_direct": false, "least_direct_gap_eV": 2.79, "density_g_per_cm3": 1.54, "volume_Å3_per_atom": 16.49, "magnetic_order": "none", "covalent_groups_of_non_metals_per_formula_unit": {"C14H4N2O8": 1}, "dimensions_of_bonding": 3, "is_polar": false, "nearest_neighbours_Å": {"C–H": 1.08, "C–O": 1.25, "C–N": 1.32, "C–C": 1.38, "Zn–O": 1.95}, "neighbours": {"Zn": "4 O (2 at 1.95 and 2 at 2.21 Å) and 1 N at 1.99 Å", "C1": "3 C (2 at 1.40 and 1 at 1.48 Å)", "C2": "1 N at 1.32 Å and 2 C at 1.38 and 1.50 Å", "C3": "1 H at 1.08 Å and 2 C at 1.38 and 1.40 Å (C–C–C 119°)", "C4": "2 O at 1.25 and 1.27 Å (127° apart) and 1 C at 1.50 Å", "O1": "1 C at 1.25 Å and 1 Zn at 2.21 Å (C–O–Zn 113°)", "O2": "1 C at 1.27 Å and 1 Zn at 1.95 Å (C–O–Zn 114°)", "N": "2 C at 1.32 Å (121° apart) and 1 Zn at 1.99 Å", "H": "1 C at 1.08 Å"}, "lowest_mixture_of_other_formulas": [{"formula": "C", "share_of_atoms": 0.375}, {"formula": "ZnCO3", "space_group": "R-3c", "share_of_atoms": 0.333, "formation_energy_eV_per_atom": -1.623, "structure_is_from": "the Materials Project"}, {"formula": "NH4HCO3", "space_group": "Pccn", "share_of_atoms": 0.167, "formation_energy_eV_per_atom": -0.965, "structure_is_from": "the Materials Project"}, {"formula": "NH4CH2O2N", "space_group": "Ibam", "share_of_atoms": 0.092, "formation_energy_eV_per_atom": -0.731, "structure_is_from": "the Materials Project"}, {"formula": "N2", "space_group": "P4_2/mnm", "share_of_atoms": 0.033, "formation_energy_eV_per_atom": -0.047, "structure_is_from": "the Materials Project"}], "energy_above_that_mixture_meV_per_atom": 201}, "structure": {"cell": {"a": 7.07, "c": 19.797}, "sites": [["Zn", "4e", 0, 0, 0.2222], ["C", "4e", 0, 0, 0.4626], ["C", "8j", 0.1152, 0.1152, 0.356], ["C", "8j", 0.1198, 0.1198, 0.4259], ["C", "8j", 0.2355, 0.2355, 0.3103], ["O", "8j", 0.2147, 0.2147, 0.2481], ["O", "8j", 0.3482, 0.3482, 0.3393], ["N", "4e", 0, 0, 0.3229], ["H", "8j", 0.2171, 0.2171, 0.4495]], "relaxed_in": "r²SCAN+rVV10", "before_relaxation": {"source": "a measured one from the Crystallography Open Database", "space_group": "P4_2/mnm", "cell": {"a": 7.065, "c": 19.775}, "sites": [["Zn", "4e", 0, 0, 0.2215], ["C", "4e", 0, 0, 0.4624], ["C", "8j", 0.1133, 0.1133, 0.356], ["C", "8j", 0.1184, 0.1184, 0.4265], ["C", "8j", 0.2359, 0.2359, 0.3111], ["O", "8j", 0.2151, 0.2151, 0.2493], ["O", "8j", 0.3472, 0.3472, 0.3394], ["N", "4e", 0, 0, 0.3236], ["H", "8j", 0.2002, 0.2002, 0.449]]}}, "measured": ["Measured at an unlisted temperature: a = 7.065 Å and c = 19.775 Å (Journal of the American Chemical Society, 2006; COD 4110803). The relaxed volume is 0.2% larger. In the measured cell, the relaxed fractional coordinates put every atom but H within 0.03 Å of its measured place, and every H within 0.17 Å. A measured place of H is often rough, above all where it was found with X-rays, which hardly see H and put it too near the atom that it is bonded to."], "notes_on_the_results": {"notes": ["DFT reaches this structure both by itself and after a learned potential has taken the relaxation's first steps. No distortion of lower symmetry was looked for, except any that an order of spins or orbitals brings, so the crystal may be unstable against one.", "No moments survive from a start with parallel spins.", "The band gap is indirect, from a point near k = (0.28, 0, 0.08) to M. The least direct gap lies at a point near k = (0.22, 0.22, 0). Here k is in the reciprocal axes of the conventional cell."]}, "run_times": {"relaxation_and_ground_state": ["The learned potential PET-MAD, first guess at the structure, which DFT may not use (60 atoms): 24 s on 4 vCPUs (AMD EPYC).", "r²SCAN+rVV10 single point, 3 runs (60 atoms): from 14 s (50 k-points) to 19 s (16 k-points, spin-polarised) on 16 vCPUs (AMD EPYC), summing to 51 s.", "r²SCAN+rVV10 relaxation, 2 runs (60 atoms, 7 steps): 16 s (9 k-points) and 29 s (16 k-points) on 16 vCPUs (AMD EPYC).", "r²SCAN+rVV10 single point with band energies, 3 runs (60 atoms, 16 k-points): from 17 s (bands at 17 k-points) to 20 s (bands at 23 k-points) on 16 vCPUs (AMD EPYC), summing to 54 s.", "Together these used 42 vCPU-minutes."]}}